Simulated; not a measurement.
{"formula": "YPt4Au", "space_group": "F-43m", "property": "phonon-limited electrical resistivity", "method": {"name": "Harmonic phonons and their coupling to the electrons by linear response in r²SCAN, without spin–orbit coupling, and then the Boltzmann equation, whose result our own script scales to the converged plasma energy", "program": "dft", "known_error": "In our tests it gave 0.35 to 1.6 times the measured resistivities of 37 compounds, and typically 0.85 times."}, "notes": ["The mesh of phonons stands for a supercell 13 Å wide. The electrons' smearing of 0.4 eV, with which the phonons were calculated, can hide a weak charge-density wave. For the sums over the Fermi surface, the phonons and their coupling were interpolated onto a much denser mesh.", "The wire is a square one along an edge of the cubic cell, whose walls scatter every electron diffusely. Wires in other directions may differ: in our two tests on cubic metals, they gave up to 7% more in NiAl, and about twice as much in ReO₃.", "Spin–orbit coupling is left out, which may matter with Pt and Au.", "In our tests on 20 superconductors, λ in r²SCAN was typically 1.5 times the value inferred from experiment."], "caution": "Some of these results are doubtful; see the notes after them.", "structure": {"cell": {"a": 7.518}, "sites": [["Y", "4a", 0, 0, 0], ["Pt", "16e", 0.6245, 0.6245, 0.6245], ["Au", "4c", 0.25, 0.25, 0.25]], "relaxed_in": "r²SCAN", "starting_structure": "a calculated one from the Alexandria database"}, "values": {"resistivity_300K_microohm_cm": 25, "resistivity_rise_300K_percent_per_K": 0.34, "resistivity_77K_microohm_cm": 5.6, "resistivity_of_8nm_wire_along_best_of_three_axes_300K_microohm_cm": 42, "current_weighted_mean_free_path_300K_nm": 5.1, "drude_lifetime_300K_fs": 7.1, "electronic_thermal_conductivity_by_wiedemann_franz_300K_W_per_m_K": 30, "plasma_energy_eV": 5.3, "root_mean_square_fermi_speed_1e6_m_per_s": 0.66, "states_of_both_spins_at_fermi_level_per_eV_per_atom": 0.43, "electron_phonon_coupling_lambda": 0.56, "transport_electron_phonon_coupling": 0.59, "phonon_energy_below_which_half_of_the_transport_coupling_lies_meV": 6.2, "phonon_energy_below_which_half_of_the_resistivity_at_77K_lies_meV": 5.8}, "ground_state": {"method": "r²SCAN", "program": "dft", "energy_above_hull_meV_per_atom": 0, "magnetic_order": "none"}, "notes_on_the_results": {"notes": ["A separate calculation in PBEsol, with spin–orbit coupling, gave 49 μΩ cm at 300 K, so either value may be well off.", "The density of states is averaged over much less than 0.1 eV, and a mean over that range differs from it.", "In μΩ cm, the resistivity is 1207 times the transport coupling, λ_tr, over the square of the plasma energy in eV, times 0.99 for how fully 300 K excites the phonons, and times 0.99 for the rest: the current favours the states that scatter least, and the bands change within kT of the Fermi level. The rise with temperature and the value at 77 K are by Ziman's formula, which at 77 K lay 10 to 80% above the full Boltzmann equation in our tests.", "The mean free path isn't scaled to the converged plasma energy, and its convergence with the mesh for the Fermi surface wasn't checked. With an eighth of the points on the mesh for the Fermi surface, the resistivity comes out 2% lower, and the wire's differs by 1%. The full mesh's density of states is within 3% of the converged one. The phonons' own mesh wasn't refined. At q = (0.5, 0.5, 0.5) in the reciprocal axes of the cell that is given, where a distortion would double the primitive cell, the phonons are merely interpolated, so an instability there could be missed.", "The remaining notes are on the crystal's structure and ground state.", "Spin–orbit coupling takes the ground state's density of states at the Fermi level from 0.47 to 0.57 per eV per atom."]}, "run_times": {"this_property": ["r²SCAN single point, 2 runs (6 atoms): 5 s (5×5×5 k-mesh) and 10 s (1,024 k-points) on 4 vCPUs (Intel Xeon).", "r²SCAN relaxation (6 atoms, 7×7×7 k-mesh, 2 steps): 5 s on 4 vCPUs (Intel Xeon Platinum 8488C).", "r²SCAN DFPT electron–phonon coupling with its ground state, Boltzmann resistivity and Eliashberg equations (6 atoms, 432 k-points, 16-point q-mesh, 8,192-point fine k- and q-mesh): 21 min on 16 vCPUs (Intel Xeon).", "Together these used 5.7 vCPU-hours."]}}